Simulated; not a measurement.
{"material": "amorphous Y₈₇Ta₁₃ oxide", "family": "amorphous high-κ oxides", "design": {"base": "Y", "second": "Ta", "second_percent": 13, "third": null, "third_percent": 0, "fourth": null, "fourth_percent": 0, "nitrogen": 0}, "nominal_atomic_percent": {"O": 61.98, "Ta": 4.94, "Y": 33.08}, "method": "One cell of this glass, which learned potentials quenched from the melt and DFT then relaxed. One cell's values scatter about the glass's. Springs kept the hot anions from pairing. So fast a quench leaves more disorder than a real glass has, and the composition may really crystallise or unmix. VASP then calculated the cells in r²SCAN+rVV10 at one k-point, without spin. A cell counts as relaxed if no force is over 0.15 eV/Å. A learned potential proposes how the ions follow a strain or a field, and directions in which it slides are pinned. That can leave one cell's modulus a fifth too high. The moduli are Voigt's averages, an upper bound. Neighbours are counted within 1.32 times the cation's usual distance to its three nearest anions, and their means are over the cations. The mean bond length averages each kind of bond's median. The formation energy is from the elements' crystals and molecules, whose runs had their own cutoff and k-meshes, with no correction. The electrons' responses are plain r²SCAN's. The spectrum is of independent electrons on a finer mesh, with the empty bands raised by HSE06's shift. Tauc's line is fitted where α is 30,000 to 200,000 per cm, and no gap is given where it ends well below the cells' lowest transitions. The index is at 633 nm, from ε∞ in a finite field, with that spectrum's dispersion.", "check_against_measurements": {"summary": "Against measurements on dense films and bulk glasses of oxides and oxynitrides, this method's mean error, and its root-mean-square error in a change, were: density 1% low and 5% (45 cases); Young's modulus 18% low and 21% (29 cases); index 1% high and 3% (34 cases); dielectric constant κ 3% low and 37% (76 cases); Tauc gap 13% low and 23% (31 cases, and 1 with no value). Over amorphous materials of all sorts, they were 1% high and 2% for 50 bond lengths, and 1% high and 13% for 53 coordination numbers. No formation energy or thermal conductivity was compared.", "properties": {"density": {"bar": "met", "least_change_taken_as_resolved": "12%"}, "Young's modulus": {"bar": "missed, with an error in a change of 21% (23% among films), against a bar of 11% and 64% for predicting no change", "least_change_taken_as_resolved": "26%"}, "refractive index": {"bar": "missed, with an error in a change of 4.1% among films, against a bar of 3.5% and 19% for predicting no change", "least_change_taken_as_resolved": "7%"}, "dielectric constant κ": {"bar": "missed, with an error in a change of 37% (45% among films), against a bar of 15% and 90% for predicting no change", "least_change_taken_as_resolved": "57%"}, "Tauc gap": {"bar": "missed, with an error in a change of 23%, against a bar of 9% and 39% for predicting no change", "least_change_taken_as_resolved": "26%"}, "mean bond length": {"bar": "missed, with an error in a change of 2.7% among films, against a bar of 2% and 22% for predicting no change", "least_change_taken_as_resolved": "4%"}, "mean coordination number": {"bar": "missed, with an error in a change of 13% (15% among films), against a bar of 10% and 69% for predicting no change", "least_change_taken_as_resolved": "17%"}}}, "atoms_in_the_cell": {"O": 62, "Ta": 5, "Y": 33}, "density_g_per_cm3": 5.701, "youngs_modulus_gpa": 108.415, "mean_coordination": 6.368, "mean_bond_length_angstrom": 2.262, "formation_energy_ev_per_atom": -3.708, "bulk_modulus_gpa": 87.855, "shear_modulus_gpa": 41.881, "failures": [], "structure_from_the_learned_potential": {"cubic_cell_side_angstrom": 11.196, "positions_angstrom": {"O": [[2.208, 5.338, 10.873], [3.016, 4.919, 2.255], [7.904, 1.679, 9.689], [8.572, 8.183, 3.564], [4.401, 6.883, 0.784], [5.727, 7.682, 3.429], [9.734, 2.474, 4.246], [2.992, 7.477, 3.125], [7.645, 1.637, 5.622], [9.703, 5.733, 8.509], [5.034, 4.508, 10.84], [9.081, 5.247, 4.823], [10.066, 0.632, 8.065], [4.395, 6.662, 6.997], [9.916, 8.697, 6.57], [8.905, 2.586, 1.702], [0.492, 10.36, 10.053], [4.676, 5.336, 4.33], [1.893, 8.379, 0.179], [7.52, 10.07, 7.451], [5.907, 1.229, 8.094], [7.051, 8.31, 0.663], [0.663, 7.965, 8.679], [4.57, 2.712, 2.299], [9.686, 10.769, 4.725], [7.827, 4.306, 10.551], [8.882, 10.374, 1.884], [4.597, 2.94, 5.64], [5.898, 7.084, 9.504], [0.862, 2.296, 7.56], [2.189, 4.667, 5.505], [3.596, 0.063, 4.574], [0.202, 6.716, 5.358], [3.59, 8.197, 9.193], [6.734, 0.838, 1.856], [6.614, 10.594, 4.38], [4.682, 9.794, 1.982], [10.96, 0.963, 0.618], [10.831, 6.547, 0.352], [6.087, 5.323, 2.065], [7.445, 4.047, 7.059], [2.36, 8.8, 5.491], [4.959, 1.78, 10.862], [5.732, 10.228, 9.583], [2.544, 2.307, 9.709], [2.36, 10.354, 8.204], [10.758, 3.618, 10.131], [9.981, 3.552, 6.543], [7.277, 7.294, 6.211], [4.629, 9.819, 6.455], [3.44, 1.098, 7.05], [2.055, 5.42, 8.127], [0.176, 4.402, 2.379], [0.946, 10.862, 5.77], [7.13, 3.79, 3.982], [1.181, 2.495, 4.395], [4.643, 4.123, 8.181], [2.184, 1.287, 1.759], [0.273, 8.899, 2.447], [8.529, 6.114, 1.684], [3.182, 10.543, 10.909], [8.559, 10.297, 10.002]], "Ta": [[2.754, 10.669, 6.269], [1.918, 9.021, 9.583], [7.206, 11.176, 8.915], [4.423, 6.248, 2.668], [8.349, 3.412, 5.421]], "Y": [[6.849, 9.566, 2.358], [9.524, 8.151, 1.539], [6.716, 6.165, 0.102], [1.232, 10.499, 1.022], [8.091, 9.328, 5.435], [6.625, 3.182, 1.874], [7.483, 6.222, 3.611], [9.725, 4.556, 0.813], [8.342, 0.823, 3.589], [9.13, 3.666, 8.67], [2.259, 6.663, 6.325], [0.105, 4.527, 4.668], [2.697, 3.289, 7.328], [3.933, 5.901, 9.385], [6.078, 3.131, 9.52], [4.375, 0.69, 1.522], [5.692, 8.247, 7.681], [4.8, 8.788, 11.101], [5.488, 4.885, 6.294], [8.802, 0.741, 0.412], [1.58, 6.56, 1.447], [10.818, 1.37, 6.05], [3.287, 3.367, 3.984], [4.18, 9.108, 4.103], [0.442, 5.764, 9.551], [5.479, 0.915, 5.864], [9.413, 6.562, 6.582], [0.194, 2.217, 2.471], [10.119, 9.776, 8.494], [3.917, 0.601, 9.229], [0.123, 9.021, 4.713], [3.276, 3.478, 0.381], [0.489, 1.58, 9.544]]}}, "structure_relaxed_by_dft": {"cubic_cell_side_angstrom": 11.206, "positions_angstrom": {"O": [[2.216, 5.34, 10.88], [3.021, 4.919, 2.253], [7.916, 1.686, 9.698], [8.583, 8.192, 3.564], [4.398, 6.879, 0.776], [5.73, 7.69, 3.42], [9.732, 2.476, 4.265], [2.997, 7.493, 3.126], [7.634, 1.638, 5.622], [9.716, 5.73, 8.528], [5.052, 4.51, 10.845], [9.085, 5.252, 4.835], [10.057, 0.639, 8.076], [4.4, 6.665, 6.992], [9.918, 8.697, 6.575], [8.927, 2.588, 1.716], [0.49, 10.377, 10.057], [4.679, 5.338, 4.33], [1.905, 8.403, 0.187], [7.529, 10.054, 7.465], [5.915, 1.224, 8.102], [7.045, 8.318, 0.658], [0.661, 7.971, 8.7], [4.587, 2.716, 2.3], [9.692, 10.77, 4.723], [7.846, 4.309, 10.573], [8.891, 10.381, 1.891], [4.596, 2.935, 5.639], [5.906, 7.083, 9.504], [0.862, 2.297, 7.573], [2.194, 4.664, 5.508], [3.593, 0.068, 4.579], [0.201, 6.722, 5.368], [3.596, 8.204, 9.198], [6.749, 0.842, 1.847], [6.613, 10.587, 4.38], [4.68, 9.811, 1.983], [10.963, 0.961, 0.624], [10.844, 6.561, 0.345], [6.091, 5.33, 2.065], [7.451, 4.032, 7.085], [2.364, 8.811, 5.499], [4.97, 1.794, 10.864], [5.744, 10.249, 9.619], [2.552, 2.319, 9.717], [2.368, 10.367, 8.213], [10.778, 3.611, 10.152], [9.998, 3.568, 6.55], [7.28, 7.282, 6.204], [4.634, 9.832, 6.466], [3.444, 1.106, 7.061], [2.059, 5.429, 8.128], [0.162, 4.406, 2.39], [0.933, 10.859, 5.801], [7.134, 3.811, 3.994], [1.168, 2.491, 4.399], [4.646, 4.132, 8.182], [2.191, 1.321, 1.737], [0.275, 8.903, 2.449], [8.538, 6.124, 1.682], [3.18, 10.562, 10.914], [8.578, 10.309, 10.017]], "Ta": [[2.753, 10.679, 6.275], [1.921, 9.039, 9.593], [7.218, 11.183, 8.923], [4.428, 6.249, 2.666], [8.354, 3.412, 5.431]], "Y": [[6.854, 9.578, 2.355], [9.536, 8.166, 1.538], [6.726, 6.171, 0.098], [1.231, 10.517, 1.028], [8.094, 9.326, 5.446], [6.634, 3.193, 1.867], [7.491, 6.234, 3.616], [9.737, 4.568, 0.81], [8.347, 0.82, 3.6], [9.158, 3.652, 8.678], [2.269, 6.667, 6.32], [0.102, 4.534, 4.678], [2.695, 3.296, 7.334], [3.937, 5.902, 9.392], [6.096, 3.147, 9.509], [4.383, 0.698, 1.505], [5.691, 8.249, 7.688], [4.794, 8.794, 11.116], [5.498, 4.884, 6.29], [8.799, 0.746, 0.417], [1.592, 6.586, 1.442], [10.833, 1.372, 6.06], [3.283, 3.356, 3.98], [4.193, 9.124, 4.109], [0.451, 5.764, 9.562], [5.476, 0.91, 5.875], [9.418, 6.559, 6.601], [0.178, 2.221, 2.471], [10.123, 9.784, 8.499], [3.931, 0.613, 9.234], [0.113, 9.02, 4.726], [3.283, 3.48, 0.384], [0.503, 1.574, 9.559]]}}, "run_times": ["melt and quench on the learned potential PET-MAD-S 1.6 (with VASP's single points, to correct its pressure), 6 runs (100 atoms): 6,618 to 16,768 s each on 4 vCPUs (AMD EPYC).", "r²SCAN+rVV10 relaxation in VASP, 6 runs (100 atoms): 315 to 914 s each on 16 vCPUs (AMD EPYC, Intel Xeon).", "r²SCAN response to a field in VASP, 4 runs (100 atoms): 2,042 to 2,725 s each on 16 vCPUs (AMD EPYC, Intel Xeon).", "r²SCAN+rVV10 force constants in VASP, 4 runs (100 atoms): 308 to 1,225 s each on 16 vCPUs (AMD EPYC, Intel Xeon).", "r²SCAN+rVV10 elastic constants in VASP, 6 runs (100 atoms): 668 to 1,486 s each on 16 vCPUs (AMD EPYC, Intel Xeon).", "HSE06 levels in VASP, 4 runs (100 atoms): 251 to 461 s each on 16 vCPUs (AMD EPYC).", "r²SCAN optical spectrum in VASP, 4 runs (100 atoms): 594 to 2,013 s each on 16 vCPUs (AMD EPYC, Intel Xeon)."]}